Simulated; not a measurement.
{"subject": "A step of wet etching: the Si–O bond of Si(OH)₃–OSi(OH)₃, attacked in water by H₃O⁺ (hydrolysis), with 3 further water molecules", "context": "The cluster is a free molecule that stands for one site of SiO₂, with no lattice to hold it. The etchant is met in acid baths. Clusters and etchants are crossed systematically, so this needn't be a workable etch, and one step's rate isn't a film's etch rate.", "cluster_smiles": "O[Si](O)(O)[O:2][Si:1](O)(O)O", "etchant_smiles": "[OH3+:3]", "numbered_atoms": "1 is the centre, 2 leaves it, and 3 or an atom like it attacks. Protons on N, O, S and halogens are free to move, so the names are of the starting forms.", "total_charge": 1, "method": {"search": "A learned potential (OrbMol-v2), with a correction for the solvent that we fitted to DFT, searched at random for the complexes, intermediates and saddles, with protons passing directly or by way of the other molecules. It kept only paths on which the named etchant breaks the named bond, though a water may bind the centre too, and which leave the cluster's other bonds whole. So an attack by another of the molecules, on another bond or on a capping group may be faster. Most of that search ran on a quicker network that we taught to copy the potential, which then refined the lowest. All structures are closed shells, so no path by way of radicals, or of the solid's own electrons and holes, was searched.", "structures_and_vibrations": "B3LYP-D4 in PySCF, in a C-PCM continuum of water with SMD's radii (but at least 2 Å for metals), then converged the lowest candidates, followed each saddle downhill to both its ends by relaxations in short steps, and gave the vibrations, by differences of its forces. Its basis is def2-SVP on H to F, and def2-TZVP on heavier atoms without the main groups' f functions, with diffuse functions on N, chalcogens and halogens. Every structure, vibration and energy here is from DFT or beyond. ", "energies": "Final energies are single points by PySCF, in the def2-TZVPD basis with density fitting, in SMD's continuum of water at 25 °C, with SMD18's radii for Br and I and at least 2 Å for each metal. Elements past Kr have def2's scalar-relativistic core potentials, and there is no other relativity, no spin–orbit coupling and no counterpoise correction. The second continuum is C-PCM, with 1.2 times the van der Waals radii (1.32 Å for H, and at least 2.4 Å for metals) and no surface tensions. The values in a vacuum are on the same structures. There most ions with two or more negative charges don't bind their last electrons, which only the basis holds in. CCSD(T) is a composite estimate of its basis limit in a vacuum, with ωB97M-V's solvation energy added: Hartree–Fock in quadruple zeta, MP2's correlation extrapolated from triple and quadruple zeta (both by PySCF), and Psi4's DLPNO-CCSD(T) less its local MP2 in triple zeta, with its normal cut-offs, but for a tight one on pairs and looser ones on triples. The bases are jun-cc-pV(n+d)Z for H, B to F and Al to Cl, cc-pwCVnZ for the d block, and aug-cc-pwCVnZ less its highest diffuse shell for the heavier p block, with core potentials from Cu on. The d block's outer cores and the heavier p block's d shells are correlated, and other cores are frozen. On 14 small reactions of ours, the local approximation was 0.014 eV (0.6% of their mean size) from canonical CCSD(T) on average, and at most 0.04 eV (3%), and bound every complex a little too weakly.", "charges_and_bond_orders": "Charges, Wiberg's bond orders (both in intrinsic atomic orbitals) and frontier levels are ωB97M-V's in SMD. Atoms are numbered by their lines in that point's own structure, and angles are in degrees.", "free_energies": "A free energy adds to each method's energy the zero-point and thermal terms of a rigid rotor and harmonic oscillator, with Grimme's free-rotor entropy for soft modes, at 1 mol/L. Each state is the lowest arrangement that was found for it, with no symmetry number or entropy of conformers, so values are for one bond. Changes of conformer and of hydrogen bonds, the moves of protons away from an intermediate's centre or within the reactants' and products' complexes, and a metal's uptake of water are all taken to be fast.", "barriers_and_rates": "The barrier is the largest rise in free energy along the path, from the separate reactants, their complex, or any intermediate that is reached before that rise's top. B3LYP-D4, with estimated thermal terms, judges which minima off the path are so reached. But where such a minimum seemed deep enough to raise the barrier, and its way in lay within about 30 kJ/mol of that top, ωB97M-V at 25 °C settles it for all methods. Every method's barrier is along the path that is lowest by ωB97M-V, which needn't be its own lowest. Rates are Eyring's, with no tunnelling or recrossing. The continuum is that of pure water at 25 °C at every temperature, which is a rough stand-in for a hot or concentrated bath, and its own entropy is counted in the energy. Bringing molecules together costs a gas's entropy here, so a barrier from the separate reactants probably grows too fast with temperature, by roughly 15 kJ/mol in 100 K, and these rates give no reliable activation energy."}, "known_errors": "These calculations missed their check against measurements, in every method. On 31 measured rates of molecules in water, ωB97M-V's barriers are 13 kJ/mol (17%) off on average, which is over a hundredfold in rate. It orders 49 of 53 clearly different pairs of molecules' rates rightly, but its differences are about as far off as the measured ones are large. Against 19 etch rates of Si, Ge and their compounds, each taken as one site's barrier, it's 27 kJ/mol (30%) off, and orders only 16 of 21 clear pairs rightly, so it doesn't predict selectivities. Its 22 activation energies are 30 kJ/mol (51%) too low on average. No molecule tested an oxidation, fluoride's attack on Si, or any bond of Si or Ge but Si–O, and nothing tested HfO₂, ZrO₂, a low-k film or any III–V compound but AlN. For Si–O bonds, ωB97M-V's barriers are 13 kJ/mol (19%) too high on average for four methylsiloxanes with H₃O⁺ and OH⁻, but 30 (30%) too low against six etch rates of silica. H₃O⁺ has to stay beside the bond, and one of its own few waters attacks, so its barrier is probably higher than in a bath. Water's own path also runs in such a bath, so a barrier above water's doesn't mean that this etchant slows the step. In our own tests, three new searches in place of the one, with an earlier and less thorough way of following them up, moved 102 barriers by 4 kJ/mol (6%) on average, 13 of them by over 10, and by at most 26. Converging and vibrating the structures again in a triple-zeta basis on every atom moved 21 smaller cases' barriers by 1.2 kJ/mol (1.4%) on average, and by at most 4. The forces leave out the grid's response. Adding it, on a finer grid, moved 34 structures' free energies by 0.3 kJ/mol on average (0.4% of a typical barrier), and by at most 3.", "separate_reactants": {"about": "The zero of every level is the cluster alone at 1 mol/L, and the etchant together with its waters at 1 mol/L, each in the continuum.", "cluster": {"centre": "Si6", "centre's_charge": 1.98, "centre's_neighbours": [{"atoms": "Si6–O5", "group": "O(Si), which leaves", "length_ang": 1.624, "bond_order": 0.7, "charge": -1.03, "hydrogen_bonds_accepted": 0}, {"atoms": "Si6–O7", "group": "OH", "length_ang": 1.631, "bond_order": 0.75, "charge": -0.92, "hydrogen_bonds_accepted": 0, "angle_from_the_leaving_atom": 113}, {"atoms": "Si6–O8", "group": "OH", "length_ang": 1.633, "bond_order": 0.75, "charge": -0.92, "hydrogen_bonds_accepted": 0, "angle_from_the_leaving_atom": 106}, {"atoms": "Si6–O9", "group": "OH", "length_ang": 1.634, "bond_order": 0.76, "charge": -0.92, "hydrogen_bonds_accepted": 0, "angle_from_the_leaving_atom": 110}], "highest_filled_eV": -11.518, "lowest_empty_eV": 0.468}, "etchant_with_its_waters": {"molecules": "H₃O⁺ + 3 H₂O", "highest_filled_eV": -12.24, "imaginary_modes_counted_as_real_per_cm": ["30i"]}}, "mechanism": "associative: the centre takes a new group, and the bond breaks afterwards", "lowest_path_found": [{"point": "the reactants' complex", "molecules": "Si₂H₆O₇ + H₃O⁺ + 3 H₂O", "energy_without_thermal_terms_by_ωB97M-V_kJ_per_mol": -54.4, "centre": "Si6", "centre's_charge": 1.97, "centre's_neighbours": [{"atoms": "Si6–O5", "group": "O(Si), which leaves", "length_ang": 1.621, "bond_order": 0.7, "charge": -1.02, "hydrogen_bonds_accepted": 0}, {"atoms": "Si6–O7", "group": "OH", "length_ang": 1.619, "bond_order": 0.79, "charge": -0.93, "hydrogen_bonds_accepted": 0, "angle_from_the_leaving_atom": 110}, {"atoms": "Si6–O8", "group": "OH", "length_ang": 1.631, "bond_order": 0.76, "charge": -0.91, "hydrogen_bonds_accepted": 0, "angle_from_the_leaving_atom": 111}, {"atoms": "Si6–O9", "group": "OH", "length_ang": 1.644, "bond_order": 0.71, "charge": -0.89, "hydrogen_bonds_accepted": 1, "angle_from_the_leaving_atom": 111}]}, {"point": "saddle 1", "what": "Between the two ends of its descents, Si6–O13 forms and H17 moves from O11 to O5.", "unstable_mode_per_cm": "89i", "that_mode_mostly_changes": ["O11–H17", "O5–H17"], "free_energy_at_25_C_kJ_per_mol": {"ωB97M-V": 86.7, "PBE0-D3(BJ)": 89.9, "r²SCAN-D4": 83.6, "LC-ωPBE-D3(BJ)": 90.8, "CCSD(T)": 93.8, "ωB97M-V in C-PCM": 84.6}, "energy_without_thermal_terms_by_ωB97M-V_kJ_per_mol": 16.3, "centre": "Si6", "centre's_charge": 1.89, "centre's_neighbours": [{"atoms": "Si6–O5", "group": "OH(Si), which leaves", "length_ang": 1.837, "bond_order": 0.44, "charge": -0.88, "hydrogen_bonds_accepted": 0}, {"atoms": "Si6–O7", "group": "OH", "length_ang": 1.653, "bond_order": 0.71, "charge": -0.9, "hydrogen_bonds_accepted": 0, "angle_from_the_leaving_atom": 89}, {"atoms": "Si6–O8", "group": "OH", "length_ang": 1.639, "bond_order": 0.76, "charge": -0.93, "hydrogen_bonds_accepted": 0, "angle_from_the_leaving_atom": 95}, {"atoms": "Si6–O9", "group": "OH", "length_ang": 1.642, "bond_order": 0.76, "charge": -0.92, "hydrogen_bonds_accepted": 0, "angle_from_the_leaving_atom": 90}, {"atoms": "Si6–O13", "group": "OH₂", "length_ang": 1.961, "bond_order": 0.37, "charge": -0.69, "hydrogen_bonds_accepted": 0, "angle_from_the_leaving_atom": 177}], "other_changing_bonds": [{"atoms": "O5–H17", "length_ang": 1.112, "bond_order": 0.51}, {"atoms": "O11–H17", "length_ang": 1.331, "bond_order": 0.31}]}, {"point": "intermediate 1", "what": "an adduct", "molecules": "Si₂H₉O₈⁺ + 3 H₂O", "free_energy_at_25_C_kJ_per_mol": {"ωB97M-V": 80.7, "PBE0-D3(BJ)": 83.4, "r²SCAN-D4": 79.0, "LC-ωPBE-D3(BJ)": 82.9, "CCSD(T)": 86.6, "ωB97M-V in C-PCM": 78.5}, "energy_without_thermal_terms_by_ωB97M-V_kJ_per_mol": 12.1, "centre": "Si6", "centre's_charge": 1.9, "centre's_neighbours": [{"atoms": "Si6–O5", "group": "OH(Si), which leaves", "length_ang": 1.91, "bond_order": 0.39, "charge": -0.85, "hydrogen_bonds_accepted": 0}, {"atoms": "Si6–O7", "group": "OH", "length_ang": 1.655, "bond_order": 0.71, "charge": -0.89, "hydrogen_bonds_accepted": 1, "angle_from_the_leaving_atom": 87}, {"atoms": "Si6–O8", "group": "OH", "length_ang": 1.636, "bond_order": 0.77, "charge": -0.93, "hydrogen_bonds_accepted": 0, "angle_from_the_leaving_atom": 92}, {"atoms": "Si6–O9", "group": "OH", "length_ang": 1.647, "bond_order": 0.74, "charge": -0.91, "hydrogen_bonds_accepted": 0, "angle_from_the_leaving_atom": 91}, {"atoms": "Si6–O10", "group": "OH₂", "length_ang": 1.853, "bond_order": 0.43, "charge": -0.69, "hydrogen_bonds_accepted": 0, "angle_from_the_leaving_atom": 178}]}, {"point": "saddle 2", "what": "Between the two ends of its descents, Si6–O5 breaks and H20 moves from O10 to O13.", "unstable_mode_per_cm": "347i", "that_mode_mostly_changes": ["O10–H20", "O13–H20"], "free_energy_at_25_C_kJ_per_mol": {"ωB97M-V": 85.2, "PBE0-D3(BJ)": 85.4, "r²SCAN-D4": 80.1, "LC-ωPBE-D3(BJ)": 86.3, "CCSD(T)": 94.7, "ωB97M-V in C-PCM": 87.2}, "energy_without_thermal_terms_by_ωB97M-V_kJ_per_mol": 20.3, "centre": "Si6", "centre's_charge": 1.9, "centre's_neighbours": [{"atoms": "Si6–O5", "group": "OH(Si), which leaves", "length_ang": 2.097, "bond_order": 0.28, "charge": -0.86, "hydrogen_bonds_accepted": 0}, {"atoms": "Si6–O7", "group": "OH", "length_ang": 1.646, "bond_order": 0.72, "charge": -0.9, "hydrogen_bonds_accepted": 0, "angle_from_the_leaving_atom": 81}, {"atoms": "Si6–O8", "group": "OH", "length_ang": 1.647, "bond_order": 0.75, "charge": -0.91, "hydrogen_bonds_accepted": 0, "angle_from_the_leaving_atom": 86}, {"atoms": "Si6–O9", "group": "OH", "length_ang": 1.647, "bond_order": 0.74, "charge": -0.91, "hydrogen_bonds_accepted": 0, "angle_from_the_leaving_atom": 87}, {"atoms": "Si6–O10", "group": "OH", "length_ang": 1.748, "bond_order": 0.54, "charge": -0.79, "hydrogen_bonds_accepted": 1, "angle_from_the_leaving_atom": 179}], "other_changing_bonds": [{"atoms": "O10–H20", "length_ang": 1.249, "bond_order": 0.38}, {"atoms": "O13–H20", "length_ang": 1.166, "bond_order": 0.46}]}, {"point": "the products' complex", "molecules": "2 SiH₄O₄ + H₃O⁺ + 2 H₂O", "energy_without_thermal_terms_by_ωB97M-V_kJ_per_mol": -37.0, "centre": "Si6", "centre's_charge": 1.96, "centre's_neighbours": [{"atoms": "Si6–O5", "group": "OH(Si), which leaves", "length_ang": 3.576, "bond_order": 0, "charge": -0.9, "hydrogen_bonds_accepted": 1}, {"atoms": "Si6–O7", "group": "OH", "length_ang": 1.626, "bond_order": 0.78, "charge": -0.93, "hydrogen_bonds_accepted": 0}, {"atoms": "Si6–O8", "group": "OH", "length_ang": 1.629, "bond_order": 0.77, "charge": -0.91, "hydrogen_bonds_accepted": 0}, {"atoms": "Si6–O9", "group": "OH", "length_ang": 1.637, "bond_order": 0.74, "charge": -0.9, "hydrogen_bonds_accepted": 1}, {"atoms": "Si6–O11", "group": "OH", "length_ang": 1.654, "bond_order": 0.69, "charge": -0.87, "hydrogen_bonds_accepted": 1}]}], "barrier": {"range_over_the_methods_kJ_per_mol": 11.1, "that_range_as_percent_of_ωB97M-V's_barrier": 13, "by_ωB97M-V_it_runs": "from the separate reactants to saddle 1", "its_parts_by_ωB97M-V_kJ_per_mol": {"energy_in_a_vacuum": -48.9, "the_continuum": 65.2, "zero_point_energy": 9.9, "thermal_enthalpy": -5.1, "minus_T_times_entropy": 65.6}, "the_same_rise_by_the_structures'_B3LYP-D4_kJ_per_mol": 96.9}, "rates": [{"celsius": 25, "barrier_by_ωB97M-V_kJ_per_mol": 86.7, "log10_of_the_rate_per_second_with_1_mol_per_L_of_etchant": {"ωB97M-V": -2.4, "PBE0-D3(BJ)": -3.0, "r²SCAN-D4": -1.9, "LC-ωPBE-D3(BJ)": -3.1, "CCSD(T)": -3.8, "ωB97M-V in C-PCM": -2.5}, "log10_of_the_dilute_rate_constant_from_the_separate_reactants_by_ωB97M-V_L_per_mol_s": -2.4}, {"celsius": 80, "barrier_by_ωB97M-V_kJ_per_mol": 98.3, "log10_of_the_rate_per_second_with_1_mol_per_L_of_etchant": {"ωB97M-V": -1.7, "PBE0-D3(BJ)": -2.1, "r²SCAN-D4": -1.2, "LC-ωPBE-D3(BJ)": -2.3, "CCSD(T)": -2.9, "ωB97M-V in C-PCM": -1.8}}, {"celsius": 160, "barrier_by_ωB97M-V_kJ_per_mol": 114.9, "log10_of_the_rate_per_second_with_1_mol_per_L_of_etchant": {"ωB97M-V": -0.9, "PBE0-D3(BJ)": -1.3, "r²SCAN-D4": -0.5, "LC-ωPBE-D3(BJ)": -1.4, "CCSD(T)": -1.9, "ωB97M-V in C-PCM": -1.0}}], "another_path": {"mechanism": "associative: the centre takes a new group, and the bond breaks afterwards", "points": ["the reactants' complex", {"point": "saddle 3", "what": "Between the two ends of its descents, Si6–O10 forms.", "unstable_mode_per_cm": "115i", "that_mode_mostly_changes": ["Si6–O10"], "free_energy_at_25_C_kJ_per_mol": {"ωB97M-V": 66.7, "PBE0-D3(BJ)": 67.1, "r²SCAN-D4": 63.8, "LC-ωPBE-D3(BJ)": 71.7, "CCSD(T)": 73.8, "ωB97M-V in C-PCM": 68.3}, "energy_without_thermal_terms_by_ωB97M-V_kJ_per_mol": -14.4, "note": "By ωB97M-V, with the thermal terms, it lies under a neighbouring minimum, and so is no barrier from that side.", "centre": "Si6", "centre's_charge": 1.91, "centre's_neighbours": [{"atoms": "Si6–O5", "group": "O(Si), which leaves", "length_ang": 1.677, "bond_order": 0.64, "charge": -1.03, "hydrogen_bonds_accepted": 0}, {"atoms": "Si6–O7", "group": "OH", "length_ang": 1.642, "bond_order": 0.75, "charge": -0.91, "hydrogen_bonds_accepted": 0, "angle_from_the_leaving_atom": 102}, {"atoms": "Si6–O8", "group": "OH", "length_ang": 1.646, "bond_order": 0.74, "charge": -0.89, "hydrogen_bonds_accepted": 0, "angle_from_the_leaving_atom": 97}, {"atoms": "Si6–O9", "group": "OH", "length_ang": 1.674, "bond_order": 0.67, "charge": -0.86, "hydrogen_bonds_accepted": 1, "angle_from_the_leaving_atom": 99}, {"atoms": "Si6–O10", "group": "OH₂", "length_ang": 2.252, "bond_order": 0.22, "charge": -0.72, "hydrogen_bonds_accepted": 0, "angle_from_the_leaving_atom": 179}]}, {"point": "intermediate 2", "what": "an adduct", "molecules": "Si₂H₈O₈ + H₃O⁺ + 2 H₂O", "free_energy_at_25_C_kJ_per_mol": {"ωB97M-V": 67.4, "PBE0-D3(BJ)": 64.4, "r²SCAN-D4": 59.3, "LC-ωPBE-D3(BJ)": 69.4, "CCSD(T)": 74.2, "ωB97M-V in C-PCM": 64.4}, "energy_without_thermal_terms_by_ωB97M-V_kJ_per_mol": -9.7, "centre": "Si6", "centre's_charge": 1.91, "centre's_neighbours": [{"atoms": "Si6–O5", "group": "O(Si), which leaves", "length_ang": 1.639, "bond_order": 0.67, "charge": -1.02, "hydrogen_bonds_accepted": 0}, {"atoms": "Si6–O7", "group": "OH", "length_ang": 1.653, "bond_order": 0.74, "charge": -0.91, "hydrogen_bonds_accepted": 0, "angle_from_the_leaving_atom": 120}, {"atoms": "Si6–O8", "group": "OH", "length_ang": 1.761, "bond_order": 0.54, "charge": -0.82, "hydrogen_bonds_accepted": 1, "angle_from_the_leaving_atom": 93}, {"atoms": "Si6–O9", "group": "OH", "length_ang": 1.656, "bond_order": 0.74, "charge": -0.91, "hydrogen_bonds_accepted": 0, "angle_from_the_leaving_atom": 118}, {"atoms": "Si6–O12", "group": "OH₂", "length_ang": 1.993, "bond_order": 0.34, "charge": -0.7, "hydrogen_bonds_accepted": 0, "angle_from_the_leaving_atom": 86}], "imaginary_modes_counted_as_real_per_cm": ["12i"]}, {"point": "saddle 4", "what": "Between the two ends of its descents, H17 moves from O11 to O5.", "unstable_mode_per_cm": "522i", "that_mode_mostly_changes": ["O11–H17", "O5–H17"], "free_energy_at_25_C_kJ_per_mol": {"ωB97M-V": 89.8, "PBE0-D3(BJ)": 90.4, "r²SCAN-D4": 83.1, "LC-ωPBE-D3(BJ)": 92.2, "CCSD(T)": 97.5, "ωB97M-V in C-PCM": 89.3}, "energy_without_thermal_terms_by_ωB97M-V_kJ_per_mol": 16.7, "centre": "Si6", "centre's_charge": 1.89, "centre's_neighbours": [{"atoms": "Si6–O5", "group": "OH(Si), which leaves", "length_ang": 1.86, "bond_order": 0.43, "charge": -0.91, "hydrogen_bonds_accepted": 0}, {"atoms": "Si6–O7", "group": "OH", "length_ang": 1.652, "bond_order": 0.74, "charge": -0.91, "hydrogen_bonds_accepted": 0, "angle_from_the_leaving_atom": 92}, {"atoms": "Si6–O8", "group": "OH", "length_ang": 1.661, "bond_order": 0.7, "charge": -0.89, "hydrogen_bonds_accepted": 1, "angle_from_the_leaving_atom": 89}, {"atoms": "Si6–O9", "group": "OH", "length_ang": 1.641, "bond_order": 0.76, "charge": -0.92, "hydrogen_bonds_accepted": 0, "angle_from_the_leaving_atom": 94}, {"atoms": "Si6–O13", "group": "OH₂", "length_ang": 1.881, "bond_order": 0.41, "charge": -0.69, "hydrogen_bonds_accepted": 0, "angle_from_the_leaving_atom": 177}], "other_changing_bonds": [{"atoms": "O5–H17", "length_ang": 1.182, "bond_order": 0.44}, {"atoms": "O11–H17", "length_ang": 1.243, "bond_order": 0.39}]}, "intermediate 1", "saddle 2", "the products' complex"], "barrier_at_25_C_kJ_per_mol": {"ωB97M-V": 89.8, "PBE0-D3(BJ)": 90.4, "r²SCAN-D4": 83.1, "LC-ωPBE-D3(BJ)": 92.2, "CCSD(T)": 97.5, "ωB97M-V in C-PCM": 89.3}}, "net_reaction": {"about": "That bond's reaction with the neutral reagent, between separate molecules in the continuum with no explicit water, each at 1 mol/L but for water, which is pure. Against eight measured equilibria, ωB97M-V's net reactions are 28 kJ/mol (109%) too favourable for the four in which HF replaces a borate's OH, and 6 (47%) off on average for the rest.", "smiles": "O + O[Si](O)(O)O[Si](O)(O)O >> O[Si](O)(O)O + O[Si](O)(O)O", "free_energy_at_25_C_kJ_per_mol": {"ωB97M-V": 0.0, "PBE0-D3(BJ)": 0.2, "r²SCAN-D4": -0.7, "LC-ωPBE-D3(BJ)": 1.8, "CCSD(T)": 1.7, "ωB97M-V in C-PCM": 1.0}, "energy_without_thermal_terms_by_ωB97M-V_kJ_per_mol": 18.4}, "other_saddles_or_held_points": {"about": "These are the structures' own B3LYP-D4 energies, with no thermal terms, above the reactants' complex. None is on the paths above.", "list": [{"between": ["intermediate 2", "an adduct"], "is_a_saddle": true, "energy_kJ_per_mol": 87.7, "changing_bonds_ang": ["O–H 1.17", "O–H 1.25"]}, {"between": ["the products' complex", "an adduct"], "is_a_saddle": true, "energy_kJ_per_mol": 96.5, "changing_bonds_ang": ["O–Si 1.88", "O–H 1.28", "O–H 1.15"]}, {"between": ["the products' complex", "intermediate 2"], "is_a_saddle": true, "energy_kJ_per_mol": 106.2, "changing_bonds_ang": ["O–Si 1.84", "O–H 1.39", "O–H 1.08", "O–H 1.20", "O–H 1.21"]}]}, "starts_in_the_search": 9037, "series": ["Si–OSi(OH)₃, with OH or F on the centre, in which what changes is the number of F groups on the centre", "Si(OH)–OSi(OH)₃, with OH or OSi(OH)₃ on the centre, in which what changes is the number of OSi(OH)₃ groups on the centre", "Si(OH)₃ bound to another Si through O, in which what changes is the group that leaves", "Si(OH)₃ bound to a glass's dopant through O, in which what changes is the group that leaves", "Si–OSi(OH)₃, with OH or CH₃ on the centre, in which what changes is the number of CH₃ groups on the centre", "M(OH)₃–OM(OH)₃, in which what changes is the element M", "M(OH)₃–OSi(OH)₃, in which what changes is the element M", "Si(OH)₃–OSi(OH)₃ with each etchant"], "structures_ang": {"the separate cluster": ["O -1.557 0.473 2.389", "Si -0.546 -0.387 1.442", "O -1.241 -1.705 0.764", "O 0.661 -0.760 2.476", "O -0.027 0.503 0.187", "Si 0.542 0.548 -1.333", "O -0.601 0.223 -2.450", "O 1.672 -0.627 -1.416", "O 1.112 2.045 -1.658", "H -2.380 0.815 2.008", "H -1.608 -2.391 1.341", "H 1.400 -1.299 2.157", "H -1.300 0.872 -2.620", "H 2.145 -0.771 -2.250", "H 1.728 2.463 -1.038"], "the reactants' complex": ["O 3.374 0.120 -1.342", "Si 1.788 0.403 -1.098", "O 1.559 1.526 0.098", "O 1.250 0.901 -2.540", "O 0.983 -0.892 -0.571", "Si 0.324 -2.031 0.376", "O -1.291 -1.917 0.342", "O 0.819 -3.517 -0.079", "O 0.802 -1.854 1.939", "O -0.698 1.693 1.428", "O -0.368 0.146 3.406", "O -1.445 1.168 -2.758", "O -2.280 0.534 -0.247", "H 3.929 -0.149 -0.595", "H 2.002 2.387 0.023", "H 0.274 1.020 -2.662", "H -1.707 -1.045 0.121", "H 0.709 -3.795 -1.001", "H 1.731 -1.998 2.176", "H 0.187 1.674 0.945", "H -2.043 0.787 -1.177", "H -1.375 1.273 0.789", "H -0.605 1.071 2.257", "H -1.197 -0.164 3.806", "H -1.812 0.563 -3.425", "H -1.717 2.055 -3.048", "H 0.041 -0.649 2.987", "H -3.232 0.691 -0.150"], "saddle 1": ["O 1.235 2.125 -2.790", "Si 1.610 0.887 -1.807", "O 2.061 -0.390 -2.709", "O 2.714 1.401 -0.729", "O 0.271 0.501 -0.886", "Si 0.023 -0.864 0.317", "O 1.395 -1.581 -0.265", "O 0.110 0.096 1.643", "O -1.431 -1.205 -0.364", "O -2.629 -3.226 1.229", "O -1.396 2.271 -0.698", "O 0.117 2.870 1.448", "O -0.179 -2.370 1.556", "H 0.703 1.970 -3.586", "H 2.075 -1.227 -2.209", "H 3.608 1.629 -1.028", "H -0.531 1.271 -0.850", "H 0.198 1.070 1.534", "H -2.017 -1.859 0.063", "H 1.660 -2.420 0.138", "H -2.280 1.933 -0.476", "H -2.777 -4.136 0.925", "H -3.298 -3.061 1.913", "H -1.036 2.683 0.128", "H -0.151 3.318 2.266", "H 0.946 3.299 1.181", "H 0.086 -2.184 2.474", "H -1.085 -2.801 1.584"], "intermediate 1": ["O -0.688 -1.032 2.761", "Si -1.605 -0.997 1.427", "O -2.347 -2.434 1.257", "O -2.712 0.190 1.462", "O -0.593 -0.778 0.097", "Si 0.426 0.743 -0.446", "O -0.494 1.625 0.609", "O 1.827 0.076 0.074", "O -0.087 0.556 -2.000", "O 1.404 2.199 -1.043", "O 0.100 -2.895 -1.090", "O 1.781 -1.883 2.018", "O 0.273 4.124 -2.285", "H 0.235 -1.370 2.645", "H -3.017 -2.553 0.566", "H -2.326 1.067 1.275", "H -0.289 2.565 0.715", "H 1.795 -0.676 0.709", "H -0.316 -1.647 -0.407", "H 0.948 2.970 -1.544", "H 2.094 2.558 -0.460", "H 0.992 -2.812 -1.466", "H -0.476 -3.103 -1.844", "H 1.784 -2.809 1.724", "H -0.809 -0.071 -2.148", "H 2.532 -1.807 2.629", "H -0.647 4.241 -1.994", "H 0.215 3.954 -3.240"], "saddle 2": ["O -1.849 -2.934 1.916", "Si -1.254 -1.468 1.528", "O -2.556 -0.679 0.941", "O -0.597 -0.812 2.872", "O -0.089 -1.632 0.354", "Si 0.869 0.000 -0.548", "O -0.012 0.812 0.581", "O 2.281 -0.710 -0.083", "O 0.111 -0.442 -1.942", "O 1.687 1.332 -1.330", "O 0.510 -3.971 -0.555", "O -0.579 3.525 0.424", "O 0.544 3.366 -1.942", "H -1.307 -3.545 2.437", "H -2.387 0.202 0.571", "H -0.104 0.011 2.720", "H -0.127 1.787 0.532", "H 2.213 -1.475 0.505", "H 0.131 -2.557 -0.010", "H 1.099 2.370 -1.699", "H 2.553 1.574 -0.965", "H 1.341 -3.940 -1.055", "H -0.150 -4.302 -1.186", "H -0.149 4.139 1.043", "H -0.573 -1.122 -1.860", "H -1.532 3.691 0.513", "H 0.022 3.560 -1.104", "H -0.097 3.223 -2.659"], "the products' complex": ["O 3.434 -1.655 1.042", "Si 2.169 -0.777 0.510", "O 2.234 -0.787 -1.135", "O 2.261 0.714 1.155", "O 0.717 -1.470 0.809", "Si -1.361 -0.529 -1.945", "O -0.984 -1.951 -1.253", "O -2.069 -0.814 -3.384", "O -0.051 0.451 -2.010", "O -1.710 1.545 1.124", "O -2.460 0.360 -1.089", "O -0.890 -0.363 2.698", "O 0.409 2.372 -0.041", "H 3.669 -1.646 1.982", "H 3.074 -0.593 -1.579", "H 1.642 1.399 0.805", "H -0.375 -1.907 -0.474", "H -1.691 -1.477 -3.983", "H 0.830 0.024 -1.885", "H -1.420 0.822 1.778", "H 0.157 -1.113 1.544", "H -0.857 1.982 0.755", "H -3.396 0.105 -1.119", "H -2.104 1.076 0.321", "H -0.432 -0.048 3.496", "H -1.603 -0.941 3.019", "H 0.254 1.910 -0.898", "H 0.554 3.310 -0.243"], "saddle 3": ["O -1.119 -0.981 -4.146", "Si -0.446 -0.356 -2.799", "O -1.391 0.923 -2.362", "O 1.087 0.099 -3.161", "O -0.458 -1.380 -1.549", "Si 0.214 -1.441 -0.014", "O 0.695 -3.009 0.075", "O 1.325 -0.243 -0.221", "O -1.143 -1.053 0.886", "O 1.132 -1.478 2.042", "O 1.081 1.027 3.276", "O -1.131 1.327 1.928", "O -0.911 2.649 -0.217", "H -0.626 -1.634 -4.665", "H -1.667 1.546 -3.053", "H 1.666 0.202 -2.385", "H 0.508 -3.529 -0.722", "H 1.995 -0.095 0.460", "H 1.011 1.098 4.242", "H 1.093 -0.641 2.561", "H 0.756 -2.165 2.615", "H -0.276 1.341 2.469", "H 1.848 1.569 3.028", "H -1.201 0.376 1.584", "H -1.965 -1.097 0.369", "H -1.006 1.913 1.074", "H -0.019 3.009 -0.348", "H -1.053 2.023 -0.966"], "intermediate 2": ["O -0.092 1.812 -1.486", "Si -1.154 0.861 -0.703", "O -2.247 1.813 0.055", "O -1.851 -0.220 -1.741", "O -0.491 -0.066 0.426", "Si 0.705 -0.787 1.284", "O 2.281 -0.351 1.039", "O 0.810 -2.149 0.173", "O 0.272 -1.680 2.610", "O -1.808 1.806 2.805", "O 0.246 -1.902 -2.188", "O 0.573 0.778 2.511", "O 1.674 0.206 -2.918", "H 0.578 1.359 -2.051", "H -2.435 1.209 3.243", "H -2.325 0.105 -2.523", "H 2.588 0.447 1.491", "H 1.565 -2.746 0.290", "H 0.171 -2.629 2.440", "H -2.117 1.869 1.874", "H 2.578 0.227 -2.561", "H -2.658 2.564 -0.400", "H 0.523 -2.044 -1.118", "H -0.647 -1.467 -2.180", "H 0.979 0.661 3.386", "H -0.358 1.146 2.670", "H 1.771 0.379 -3.870", "H 0.869 -1.204 -2.556"], "saddle 4": ["O -1.742 -1.621 1.189", "Si -0.604 -0.851 2.078", "O -1.130 0.443 2.908", "O 0.027 -1.945 3.101", "O 0.525 -0.394 0.949", "Si 0.618 1.058 -0.209", "O 2.143 1.431 0.307", "O -0.689 1.733 0.564", "O 0.362 0.146 -1.548", "O -0.465 -2.510 -1.192", "O 1.853 -2.224 0.093", "O -1.011 2.971 -3.158", "O 0.793 2.520 -1.380", "H -2.513 -2.021 1.620", "H -1.186 1.237 2.336", "H 0.633 -1.658 3.801", "H 1.227 -1.276 0.595", "H -1.007 2.592 0.250", "H 0.047 -0.780 -1.452", "H 2.457 0.928 1.072", "H -0.882 -3.064 -1.870", "H -1.116 -2.411 -0.467", "H 2.115 -2.875 0.767", "H 1.148 -2.644 -0.466", "H -0.873 2.422 -3.948", "H -1.898 2.731 -2.841", "H 0.071 2.694 -2.081", "H 1.095 3.369 -1.019"]}, "run_times": ["search by a learned potential (OrbMol-v2) plus a model of solvation (28 atoms): 774 s on 32 vCPUs (AMD EPYC).", "convergence of saddles, with the descents to their ends, by B3LYP-D4 in C-PCM water, in PySCF, 9 runs (28 atoms): 245 to 1,101 s each on 8 vCPUs (AMD EPYC).", "relaxation of the lowest candidates by B3LYP-D4 in C-PCM water, in PySCF, 5 runs (15 to 28 atoms): 308 to 495 s each on 8 vCPUs (AMD EPYC, Intel Xeon).", "vibrations by B3LYP-D4 in C-PCM water, in PySCF, 8 runs (28 atoms): 474 to 781 s each on 32 vCPUs (AMD EPYC, Intel Xeon).", "def2-TZVPD single points in PySCF, in four functionals in SMD water, and in ωB97M-V also in C-PCM and a vacuum, 11 runs (28 atoms): 491 to 778 s each on 8 vCPUs (AMD EPYC, Intel Xeon).", "search by a learned potential (OrbMol-v2) plus a model of solvation, 2 runs (13 to 15 atoms): 152 to 310 s each on 16 vCPUs (AMD EPYC).", "vibrations by B3LYP-D4 in C-PCM water, in PySCF (15 atoms): 172 s on 16 vCPUs (AMD EPYC).", "relaxation of the lowest candidates by B3LYP-D4 in C-PCM water, in PySCF, 3 runs (3 to 13 atoms): 17 to 107 s each on 4 vCPUs (AMD EPYC).", "vibrations by B3LYP-D4 in C-PCM water, in PySCF, 3 runs (3 to 13 atoms): 7 to 149 s each on 4 vCPUs (AMD EPYC, Intel Xeon).", "search by a learned potential (OrbMol-v2) plus a model of solvation, 2 runs (3 to 9 atoms): 10 to 208 s each on 4 vCPUs (AMD EPYC).", "def2-TZVPD single points in PySCF, in four functionals in SMD water, and in ωB97M-V also in C-PCM and a vacuum, 4 runs (3 to 15 atoms): 18 to 320 s each on 4 vCPUs (AMD EPYC, Intel Xeon)."]}